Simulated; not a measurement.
{"formula": "Ca2PdGe3", "space_group": "P6/mmm", "property": "electron–phonon coupling and superconductivity", "method": {"name": "Harmonic phonons and their coupling to the electrons by linear response in r²SCAN, without spin–orbit coupling, and then the isotropic Eliashberg equations, with an assumed μ* of 0.13, the conventional value (arXiv:cond-mat/9604124), which we take at the phonons' root mean square energy", "program": "dft", "known_error": "In our tests on 39 superconductors it gave 0.3 to 5.5 times the measured transition temperature, and typically 1.3 times, on 20 its λ was typically 1.5 times the value inferred from experiment, and a few metals that hardly superconduct, or don't, got transitions of up to 12 K."}, "notes": ["The mesh of phonons stands for a supercell 13 Å wide. The electrons' smearing of 0.4 eV, with which the phonons were calculated, can hide a weak charge-density wave. For the sums over the Fermi surface, the phonons and their coupling were interpolated onto a much denser mesh.", "A transition temperature of zero means that none was found down to 0.1 K."], "caution": "Some of these results are doubtful; see the notes after them.", "values": {"electron_phonon_coupling_lambda": 0.28, "lambda_by_the_element_that_moves": {"Ca": 0.07, "Pd": 0.05, "Ge": 0.17}, "three_lowest_branches_share_of_lambda_percent": 16, "most_strongly_coupled_share_of_the_zone_that_gives_half_of_lambda_percent": 32, "superconducting_temperature_K": 0.0, "superconducting_temperature_at_other_mu_star_K": {"0.10": 0, "0.16": 0}, "superconducting_temperature_anisotropic_K": 0.0, "sommerfeld_coefficient_with_phonon_enhancement_mJ_per_K2_per_mol_of_formula_units": 3.9, "states_of_both_spins_at_fermi_level_per_eV_per_atom": 0.21, "plasma_energy_eV": 3.4, "root_mean_square_fermi_speed_1e6_m_per_s": 0.67, "coupling_weighted_logarithmic_mean_phonon_energy_meV": 14, "coupling_weighted_root_mean_square_phonon_energy_meV": 17, "lambda_times_mean_square_phonon_energy_meV2": 80, "phonon_energy_below_which_half_of_lambda_lies_meV": 11, "highest_phonon_energy_meV": 33}, "structure": {"cell": {"a": 8.489, "c": 4.2}, "sites": [["Ca", "1a", 0, 0, 0], ["Ca", "3f", 0.5, 0, 0], ["Pd", "2d", "1/3", "2/3", 0.5], ["Ge", "6m", 0.1665, 0.333, 0.5]], "relaxed_in": "r²SCAN", "starting_structure": "a calculated one from the Open Quantum Materials Database"}, "ground_state": {"method": "r²SCAN", "program": "dft", "energy_above_hull_meV_per_atom": 0, "magnetic_order": "none"}, "notes_on_the_results": {"notes": ["With an eighth of the points on the mesh for the Fermi surface, λ comes out 1% lower. The full mesh's density of states is within 3% of the converged one. The phonons' own mesh wasn't refined. At q = (0, 0, 0.5) and q = (0.5, 0, 0.5) in the reciprocal axes of the cell that is given, where a distortion would double the primitive cell, the phonons are merely interpolated, so an instability there could be missed."]}, "run_times": {"this_property": ["r²SCAN single point, 2 runs (12 atoms): 10 s (54 k-points) and 35 s (432 k-points) on 4 vCPUs (AMD EPYC).", "r²SCAN relaxation (12 atoms, 225 k-points, 4 steps): 11 s on 16 vCPUs (AMD EPYC).", "r²SCAN DFPT electron–phonon coupling with its ground state, Boltzmann resistivity and Eliashberg equations (12 atoms, 324 k-points, 12-point q-mesh, 6,144-point fine k- and q-mesh): 2.1 h on 60 vCPUs (Intel Xeon).", "Together these used 127 vCPU-hours."]}}